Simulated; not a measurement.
{"material": "amorphous Al₀.₇La₀.₃O₁.₅ on GaN", "family": "amorphous insulators on GaN and silicon carbide", "design": {"channel": "GaN", "host": "Al", "guest": "La", "share": 0.3, "nitrogen": 0}, "what": "one periodic stack of amorphous Al₀.₇La₀.₃O₁.₅ and GaN(0001), with two interfaces", "formula": "Al32Ga120La14H18N120O78", "method": "Quenched from the melt with the learned potential PET-MAD, and partly relaxed in r²SCAN with the channel's inner planes held. The barriers use this stack's line-up, HSE06 edges for the channel, and dielectric-dependent PBE0 edges for the vibrating glass. The channel is two mirrored halves, whose backs are capped with hydrogen and face each other across a gap.", "check_against_measurements": {"summary": "Barriers for holes were compared with 18 photoemission values from three groups, mostly of simple oxides on GaN. A change of insulator within one group's values was 0.63 eV off, against 1.03 eV for predicting no change, but among the metal oxides alone it was hardly better than predicting no change. Barriers for electrons failed the same check (1.6 eV off, no better than no change), and oxynitrides, the interface's own dipole and the other properties are unchecked.", "properties": {"barrier for holes": {"bar": "missed, with an error in a change of 0.63 eV, where 0.5 was allowed and predicting no change gives 1.03", "least_change_taken_as_resolved": "0.65 eV"}}, "failed": {"barrier for electrons": "an error in a change of 1.63 eV, against a bar of 0.50 and 1.60 for predicting no change"}}, "known_limit": "Against 12 measured cases on GaN and SiC, ten of this method's conduction edges were within about 0.8 eV, as often high as low. MgO's was about 3 eV too low, and that of an oxide of Al and Ti 1.5 eV too high. So a change in the barrier for electrons between insulators was no better than predicting none.", "caveats": ["By our own rule, a cell is partly crystallised if its cations' strongest Bragg peak is over half a perfect crystal's. Glassy ones have 0.15 to 0.4 of it, and some lie between.", "The hybrid's gaps of these glasses can miss those of real films by about 2 eV either way. Silica's is 9.9 eV against a measured 8.9 (Afanas'ev and Stesmans, 2000), and MgO's barriers on GaN are 2.3 eV for holes and 0.1 for electrons, against a measured 1.2 and 2.8 (Supardan and colleagues, 2019)."], "against_photoemission": "This very pair wasn't compared. In the check's Al₂O₃ on GaN, the insulator's conduction edge over the channel's valence edge is 0.13 eV above the median of 3 series of measurements (whose values span 0.8 eV), and the barrier for holes is within 0.1 eV of the median of 2 series of measurements (whose values span 0.8 eV). This design may miss by another amount.", "quench_ps": 13.8, "partly_crystallised": false, "strongest_bragg_peak_of_the_cations": 0.169, "barriers_ev": {"electrons": 2.167, "holes": 1.164}, "r2scan_gap_at_one_k_point_ev": 2.389, "largest_force_left_ev_angstrom": 0.055, "structure_from_learned_potential": {"lattice_angstrom": [[9.567, 5.524, 0.0], [-9.567, 5.524, 0.0], [0.0, 0.0, 46.23]], "sites_fractional": [["Ga", 0.0009, 0.4948, 0.6099], ["Ga", 0.1661, 0.8293, 0.6084], ["Ga", 0.9983, 0.9957, 0.603], ["Ga", 0.1656, 0.3292, 0.6064], ["Ga", 0.3355, 0.6634, 0.6094], ["Ga", 0.3273, 0.1642, 0.6048], ["Ga", 0.4991, 0.4987, 0.6062], ["Ga", 0.6654, 0.831, 0.6046], ["Ga", 0.4967, 0.0021, 0.6081], ["Ga", 0.6599, 0.3314, 0.6068], ["Ga", 0.8318, 0.6629, 0.605], ["Ga", 0.8329, 0.1657, 0.6046], ["N", 0.1667, 0.6602, 0.5947], ["N", 0.3306, 0.9979, 0.593], ["N", 0.163, 0.164, 0.5915], ["N", 0.3313, 0.4969, 0.5935], ["N", 0.4983, 0.8351, 0.5942], ["N", 0.4949, 0.3312, 0.5919], ["N", 0.666, 0.665, 0.5915], ["N", 0.8312, 0.9976, 0.5917], ["N", 0.6643, 0.1667, 0.5933], ["N", 0.8335, 0.495, 0.5946], ["N", 0.9998, 0.8279, 0.5923], ["N", 0.0012, 0.3329, 0.5928], ["Ga", 0.1666, 0.6652, 0.552], ["Ga", 0.3329, 0.9992, 0.5509], ["Ga", 0.1668, 0.1672, 0.5497], ["Ga", 0.3331, 0.5001, 0.5511], ["Ga", 0.4989, 0.8336, 0.5512], ["Ga", 0.4995, 0.3334, 0.5502], ["Ga", 0.6666, 0.6663, 0.5499], ["Ga", 0.8328, 0.9996, 0.5497], ["Ga", 0.6656, 0.1664, 0.5508], ["Ga", 0.8341, 0.4988, 0.5513], ["Ga", 0.0007, 0.8321, 0.5502], ["Ga", 0.0008, 0.3343, 0.5508], ["N", 0.0, 0.5, 0.5369], ["N", 0.1667, 0.8333, 0.5369], ["N", 0.0, 0.0, 0.5369], ["N", 0.1667, 0.3333, 0.5369], ["N", 0.3333, 0.6667, 0.5369], ["N", 0.3333, 0.1667, 0.5369], ["N", 0.5, 0.5, 0.5369], ["N", 0.6667, 0.8333, 0.5369], ["N", 0.5, 0.0, 0.5369], ["N", 0.6667, 0.3333, 0.5369], ["N", 0.8333, 0.6667, 0.5369], ["N", 0.8333, 0.1667, 0.5369], ["Ga", 0.0, 0.5, 0.4945], ["Ga", 0.1667, 0.8333, 0.4945], ["Ga", 0.0, 0.0, 0.4945], ["Ga", 0.1667, 0.3333, 0.4945], ["Ga", 0.3333, 0.6667, 0.4945], ["Ga", 0.3333, 0.1667, 0.4945], ["Ga", 0.5, 0.5, 0.4945], ["Ga", 0.6667, 0.8333, 0.4945], ["Ga", 0.5, 0.0, 0.4945], ["Ga", 0.6667, 0.3333, 0.4945], ["Ga", 0.8333, 0.6667, 0.4945], ["Ga", 0.8333, 0.1667, 0.4945], ["N", 0.1667, 0.6667, 0.4807], ["N", 0.3333, 1.0, 0.4807], ["N", 0.1667, 0.1667, 0.4807], ["N", 0.3333, 0.5, 0.4807], ["N", 0.5, 0.8333, 0.4807], ["N", 0.5, 0.3333, 0.4807], ["N", 0.6667, 0.6667, 0.4807], ["N", 0.8333, 1.0, 0.4807], ["N", 0.6667, 0.1667, 0.4807], ["N", 0.8333, 0.5, 0.4807], ["N", 0.0, 0.8333, 0.4807], ["N", 1.0, 0.3333, 0.4807], ["Ga", 0.1667, 0.6667, 0.4384], ["Ga", 0.3333, 1.0, 0.4384], ["Ga", 0.1667, 0.1667, 0.4384], ["Ga", 0.3333, 0.5, 0.4384], ["Ga", 0.5, 0.8333, 0.4384], ["Ga", 0.5, 0.3333, 0.4384], ["Ga", 0.6667, 0.6667, 0.4384], ["Ga", 0.8333, 1.0, 0.4384], ["Ga", 0.6667, 0.1667, 0.4384], ["Ga", 0.8333, 0.5, 0.4384], ["Ga", 0.0, 0.8333, 0.4384], ["Ga", 1.0, 0.3333, 0.4384], ["N", 0.0, 0.5, 0.4245], ["N", 0.1667, 0.8333, 0.4245], ["N", 0.0, 0.0, 0.4245], ["N", 0.1667, 0.3333, 0.4245], ["N", 0.3333, 0.6667, 0.4245], ["N", 0.3333, 0.1667, 0.4245], ["N", 0.5, 0.5, 0.4245], ["N", 0.6667, 0.8333, 0.4245], ["N", 0.5, 0.0, 0.4245], ["N", 0.6667, 0.3333, 0.4245], ["N", 0.8333, 0.6667, 0.4245], ["N", 0.8333, 0.1667, 0.4245], ["Ga", 0.0, 0.5, 0.3822], ["Ga", 0.1667, 0.8333, 0.3822], ["Ga", 0.0, 0.0, 0.3822], ["Ga", 0.1667, 0.3333, 0.3822], ["Ga", 0.3333, 0.6667, 0.3822], ["Ga", 0.3333, 0.1667, 0.3822], ["Ga", 0.5, 0.5, 0.3822], ["Ga", 0.6667, 0.8333, 0.3822], ["Ga", 0.5, 0.0, 0.3822], ["Ga", 0.6667, 0.3333, 0.3822], ["Ga", 0.8333, 0.6667, 0.3822], ["Ga", 0.8333, 0.1667, 0.3822], ["N", 0.1667, 0.6667, 0.3683], ["N", 0.3333, 1.0, 0.3683], ["N", 0.1667, 0.1667, 0.3683], ["N", 0.3333, 0.5, 0.3683], ["N", 0.5, 0.8333, 0.3683], ["N", 0.5, 0.3333, 0.3683], ["N", 0.6667, 0.6667, 0.3683], ["N", 0.8333, 1.0, 0.3683], ["N", 0.6667, 0.1667, 0.3683], ["N", 0.8333, 0.5, 0.3683], ["N", 0.0, 0.8333, 0.3683], ["N", 1.0, 0.3333, 0.3683], ["H", 0.3333, 1.0, 0.3463], ["H", 0.1667, 0.1667, 0.3463], ["H", 0.3333, 0.5, 0.3463], ["H", 0.5, 0.8333, 0.3463], ["H", 0.6667, 0.6667, 0.3463], ["H", 0.6667, 0.1667, 0.3463], ["H", 0.8333, 0.5, 0.3463], ["H", 0.0, 0.8333, 0.3463], ["H", 1.0, 0.3333, 0.3463], ["Ga", 0.9982, 0.5016, 0.9999], ["Ga", 0.1697, 0.8337, 0.9982], ["Ga", 0.0031, 0.9988, 0.9996], ["Ga", 0.1715, 0.3327, 0.0031], ["Ga", 0.3323, 0.662, 0.0011], ["Ga", 0.339, 0.1673, 0.9983], ["Ga", 0.4967, 0.4956, 0.0003], ["Ga", 0.662, 0.8277, 0.9989], ["Ga", 0.4996, 0.9969, 0.0017], ["Ga", 0.6718, 0.3389, 0.9973], ["Ga", 0.8346, 0.6675, 0.0009], ["Ga", 0.8325, 0.1671, 0.0077], ["N", 0.1668, 0.6661, 0.0132], ["N", 0.3333, 0.9978, 0.0138], ["N", 0.169, 0.1637, 0.0136], ["N", 0.3345, 0.4998, 0.0159], ["N", 0.4994, 0.8297, 0.0148], ["N", 0.505, 0.3335, 0.0136], ["N", 0.6657, 0.6654, 0.0135], ["N", 0.8323, 0.9978, 0.0127], ["N", 0.6662, 0.169, 0.0138], ["N", 0.834, 0.5008, 0.0142], ["N", 0.0033, 0.834, 0.0141], ["N", 0.0006, 0.3332, 0.0146], ["Ga", 0.167, 0.6675, 0.0558], ["Ga", 0.3322, 0.9995, 0.0558], ["Ga", 0.1677, 0.1656, 0.056], ["Ga", 0.3347, 0.5009, 0.0572], ["Ga", 0.5, 0.8325, 0.0565], ["Ga", 0.5008, 0.3333, 0.0556], ["Ga", 0.6663, 0.6661, 0.0559], ["Ga", 0.8332, 0.9975, 0.0566], ["Ga", 0.6646, 0.1677, 0.0568], ["Ga", 0.8328, 0.4998, 0.0561], ["Ga", 0.001, 0.833, 0.056], ["Ga", 0.0018, 0.3354, 0.0573], ["N", 0.0, 0.5, 0.07], ["N", 0.1667, 0.8333, 0.07], ["N", 0.0, 0.0, 0.07], ["N", 0.1667, 0.3333, 0.07], ["N", 0.3333, 0.6667, 0.07], ["N", 0.3333, 0.1667, 0.07], ["N", 0.5, 0.5, 0.07], ["N", 0.6667, 0.8333, 0.07], ["N", 0.5, 0.0, 0.07], ["N", 0.6667, 0.3333, 0.07], ["N", 0.8333, 0.6667, 0.07], ["N", 0.8333, 0.1667, 0.07], ["Ga", 0.0, 0.5, 0.1124], ["Ga", 0.1667, 0.8333, 0.1124], ["Ga", 0.0, 0.0, 0.1124], ["Ga", 0.1667, 0.3333, 0.1124], ["Ga", 0.3333, 0.6667, 0.1124], ["Ga", 0.3333, 0.1667, 0.1124], ["Ga", 0.5, 0.5, 0.1124], ["Ga", 0.6667, 0.8333, 0.1124], ["Ga", 0.5, 0.0, 0.1124], ["Ga", 0.6667, 0.3333, 0.1124], ["Ga", 0.8333, 0.6667, 0.1124], ["Ga", 0.8333, 0.1667, 0.1124], ["N", 0.1667, 0.6667, 0.1262], ["N", 0.3333, 1.0, 0.1262], ["N", 0.1667, 0.1667, 0.1262], ["N", 0.3333, 0.5, 0.1262], ["N", 0.5, 0.8333, 0.1262], ["N", 0.5, 0.3333, 0.1262], ["N", 0.6667, 0.6667, 0.1262], ["N", 0.8333, 1.0, 0.1262], ["N", 0.6667, 0.1667, 0.1262], ["N", 0.8333, 0.5, 0.1262], ["N", 0.0, 0.8333, 0.1262], ["N", 1.0, 0.3333, 0.1262], ["Ga", 0.1667, 0.6667, 0.1685], ["Ga", 0.3333, 1.0, 0.1685], ["Ga", 0.1667, 0.1667, 0.1685], ["Ga", 0.3333, 0.5, 0.1685], ["Ga", 0.5, 0.8333, 0.1685], ["Ga", 0.5, 0.3333, 0.1685], ["Ga", 0.6667, 0.6667, 0.1685], ["Ga", 0.8333, 1.0, 0.1685], ["Ga", 0.6667, 0.1667, 0.1685], ["Ga", 0.8333, 0.5, 0.1685], ["Ga", 0.0, 0.8333, 0.1685], ["Ga", 1.0, 0.3333, 0.1685], ["N", 0.0, 0.5, 0.1824], ["N", 0.1667, 0.8333, 0.1824], ["N", 0.0, 0.0, 0.1824], ["N", 0.1667, 0.3333, 0.1824], ["N", 0.3333, 0.6667, 0.1824], ["N", 0.3333, 0.1667, 0.1824], ["N", 0.5, 0.5, 0.1824], ["N", 0.6667, 0.8333, 0.1824], ["N", 0.5, 0.0, 0.1824], ["N", 0.6667, 0.3333, 0.1824], ["N", 0.8333, 0.6667, 0.1824], ["N", 0.8333, 0.1667, 0.1824], ["Ga", 0.0, 0.5, 0.2247], ["Ga", 0.1667, 0.8333, 0.2247], ["Ga", 0.0, 0.0, 0.2247], ["Ga", 0.1667, 0.3333, 0.2247], ["Ga", 0.3333, 0.6667, 0.2247], ["Ga", 0.3333, 0.1667, 0.2247], ["Ga", 0.5, 0.5, 0.2247], ["Ga", 0.6667, 0.8333, 0.2247], ["Ga", 0.5, 0.0, 0.2247], ["Ga", 0.6667, 0.3333, 0.2247], ["Ga", 0.8333, 0.6667, 0.2247], ["Ga", 0.8333, 0.1667, 0.2247], ["N", 0.1667, 0.6667, 0.2386], ["N", 0.3333, 1.0, 0.2386], ["N", 0.1667, 0.1667, 0.2386], ["N", 0.3333, 0.5, 0.2386], ["N", 0.5, 0.8333, 0.2386], ["N", 0.5, 0.3333, 0.2386], ["N", 0.6667, 0.6667, 0.2386], ["N", 0.8333, 1.0, 0.2386], ["N", 0.6667, 0.1667, 0.2386], ["N", 0.8333, 0.5, 0.2386], ["N", 0.0, 0.8333, 0.2386], ["N", 1.0, 0.3333, 0.2386], ["H", 0.3333, 1.0, 0.2606], ["H", 0.1667, 0.1667, 0.2606], ["H", 0.3333, 0.5, 0.2606], ["H", 0.5, 0.8333, 0.2606], ["H", 0.6667, 0.6667, 0.2606], ["H", 0.6667, 0.1667, 0.2606], ["H", 0.8333, 0.5, 0.2606], ["H", 0.0, 0.8333, 0.2606], ["H", 1.0, 0.3333, 0.2606], ["O", 0.1587, 0.0477, 0.6944], ["O", 0.6442, 0.8254, 0.9587], ["O", 0.7719, 0.6017, 0.7426], ["O", 0.3757, 0.6672, 0.6485], ["La", 0.8677, 0.8152, 0.8661], ["O", 0.5021, 0.2595, 0.8549], ["Al", 0.7481, 0.721, 0.7208], ["Al", 0.1408, 0.1317, 0.662], ["O", 0.5585, 0.3907, 0.7909], ["O", 0.4711, 0.4885, 0.9614], ["O", 0.2313, 0.2229, 0.8569], ["O", 0.9982, 0.1454, 0.6887], ["O", 0.697, 0.3318, 0.9037], ["O", 0.6801, 0.0447, 0.7934], ["Al", 0.4881, 0.8234, 0.9467], ["O", 0.316, 0.0315, 0.8941], ["Al", 0.4696, 0.1767, 0.6597], ["Al", 0.232, 0.5102, 0.7461], ["O", 0.9425, 0.8571, 0.7374], ["O", 0.9996, 0.4567, 0.6503], ["O", 0.3135, 0.456, 0.7722], ["O", 0.2443, 0.7848, 0.7823], ["O", 0.7784, 0.0609, 0.7245], ["Al", 0.3226, 0.128, 0.8643], ["La", 0.658, 0.5925, 0.927], ["O", 0.2284, 0.6338, 0.8692], ["O", 0.0306, 0.3254, 0.8686], ["Al", 0.8981, 0.3144, 0.8448], ["Al", 0.9935, 0.0022, 0.7109], ["La", 0.2246, 0.6039, 0.8141], ["O", 0.865, 0.4869, 0.7864], ["O", 0.8418, 0.8634, 0.6931], ["O", 0.843, 0.1666, 0.644], ["Al", 0.2134, 0.2685, 0.7564], ["O", 0.4628, 0.1698, 0.697], ["O", 0.8462, 0.6835, 0.9614], ["Al", 0.532, 0.6754, 0.6653], ["O", 0.9921, 0.482, 0.9607], ["O", 0.6855, 0.8273, 0.6454], ["Al", 0.9585, 0.2239, 0.7251], ["La", 0.3917, 0.3842, 0.8175], ["O", 0.9893, 0.7998, 0.9096], ["O", 0.8072, 0.6703, 0.8224], ["O", 0.1454, 0.3479, 0.7298], ["O", 0.3485, 0.6625, 0.9605], ["O", 0.7183, 0.8102, 0.9009], ["O", 0.2108, 0.9984, 0.838], ["O", 0.3358, 0.2326, 0.7398], ["Al", 0.699, 0.088, 0.7561], ["O", 0.6188, 0.1957, 0.7568], ["O", 0.453, 0.5806, 0.9119], ["O", 0.1929, 0.2075, 0.7938], ["O", 0.6123, 0.3361, 0.6458], ["La", 0.6011, 0.2015, 0.8076], ["O", 0.3704, 0.1686, 0.9604], ["Al", 0.8385, 0.3907, 0.9307], ["O", 0.9743, 0.068, 0.835], ["La", 0.0188, 0.6877, 0.7481], ["La", 0.5022, 0.7313, 0.8748], ["O", 0.4328, 0.6083, 0.8268], ["O", 0.527, 0.527, 0.6453], ["La", 0.2744, 0.7687, 0.6817], ["Al", 0.1984, 0.8835, 0.8078], ["O", 0.5185, 0.9265, 0.7472], ["O", 0.515, 0.9808, 0.9627], ["O", 0.0103, 0.3866, 0.8149], ["Al", 0.3743, 0.9337, 0.7623], ["O", 0.3785, 0.0265, 0.7948], ["La", 0.6555, 0.7013, 0.795], ["O", 0.0378, 0.1088, 0.7448], ["O", 0.6261, 0.6132, 0.6915], ["O", 0.6932, 0.8494, 0.8387], ["O", 0.682, 0.5553, 0.8772], ["O", 0.1812, 0.3605, 0.9643], ["O", 0.8324, 0.9332, 0.7894], ["O", 0.9808, 0.5086, 0.9053], ["O", 0.9832, 0.0561, 0.8928], ["O", 0.0532, 0.6212, 0.7037], ["O", 0.1778, 0.8153, 0.6468], ["Al", 0.1193, 0.0702, 0.8179], ["O", 0.1526, 0.8321, 0.958], ["Al", 0.9522, 0.394, 0.7799], ["La", 0.8365, 0.0129, 0.9287], ["O", 0.9852, 0.975, 0.9598], ["Al", 0.3058, 0.0936, 0.7169], ["Al", 0.8448, 0.8318, 0.6567], ["O", 0.141, 0.2869, 0.6464], ["Al", 0.8928, 0.5761, 0.8197], ["O", 0.8851, 0.2489, 0.7587], ["Al", 0.0555, 0.3792, 0.945], ["Al", 0.9691, 0.961, 0.7679], ["Al", 0.3375, 0.5057, 0.9422], ["Al", 0.6698, 0.5134, 0.6647], ["O", 0.7639, 0.4666, 0.6895], ["O", 0.998, 0.9812, 0.6435], ["O", 0.5321, 0.8041, 0.6915], ["Al", 0.9972, 0.8287, 0.9471], ["O", 0.8133, 0.4211, 0.8452], ["O", 0.0741, 0.7072, 0.8248], ["La", 0.1941, 0.7884, 0.9059], ["O", 0.6992, 0.3488, 0.9579], ["O", 0.5006, 0.0386, 0.6482], ["La", 0.497, 0.1375, 0.9301], ["La", 0.5977, 0.3716, 0.7378], ["Al", 0.7835, 0.0136, 0.8198], ["Al", 0.9938, 0.2865, 0.6638], ["O", 0.1043, 0.5273, 0.7648], ["O", 0.8182, 0.6665, 0.6457], ["Al", 0.1091, 0.4843, 0.8885], ["O", 0.1853, 0.4532, 0.9181], ["O", 0.7701, 0.1439, 0.8423], ["Al", 0.0574, 0.1782, 0.8662], ["O", 0.8854, 0.2492, 0.9346], ["O", 0.0778, 0.9301, 0.7912], ["O", 0.3095, 0.1622, 0.6456], ["O", 0.4479, 0.8553, 0.9118], ["O", 0.2724, 0.934, 0.7326], ["Al", 0.9241, 0.4762, 0.6848], ["La", 0.6907, 0.0342, 0.6794], ["Al", 0.6726, 0.3957, 0.8709], ["O", 0.6308, 0.7425, 0.744], ["O", 0.9197, 0.3188, 0.6965], ["O", 0.3318, 0.6617, 0.7277], ["Al", 0.5095, 0.7805, 0.7295]]}, "structure_after_r2scan": {"lattice_angstrom": [[9.567, 5.524, 0.0], [-9.567, 5.524, 0.0], [0.0, 0.0, 46.23]], "sites_fractional": [["Ga", 0.0015, 0.4969, 0.6098], ["Ga", 0.1667, 0.831, 0.6083], ["Ga", 0.9994, 0.998, 0.6033], ["Ga", 0.1659, 0.3313, 0.6064], ["Ga", 0.3364, 0.6655, 0.6096], ["Ga", 0.3274, 0.1661, 0.6049], ["Ga", 0.4996, 0.5002, 0.6067], ["Ga", 0.6661, 0.833, 0.6048], ["Ga", 0.497, 0.0042, 0.6083], ["Ga", 0.6604, 0.3335, 0.6068], ["Ga", 0.8324, 0.6653, 0.6053], ["Ga", 0.8332, 0.1674, 0.6048], ["N", 0.1676, 0.662, 0.5946], ["N", 0.3311, 0.0, 0.5929], ["N", 0.1635, 0.166, 0.5915], ["N", 0.3321, 0.4988, 0.5937], ["N", 0.4993, 0.8372, 0.5942], ["N", 0.4952, 0.333, 0.5919], ["N", 0.6663, 0.6665, 0.5916], ["N", 0.8321, 0.9995, 0.5918], ["N", 0.6649, 0.1686, 0.5933], ["N", 0.834, 0.4974, 0.5946], ["N", 0.0004, 0.83, 0.5923], ["N", 0.0014, 0.3346, 0.5927], ["Ga", 0.1669, 0.6655, 0.5521], ["Ga", 0.333, 0.9995, 0.551], ["Ga", 0.1669, 0.1674, 0.5498], ["Ga", 0.3333, 0.5003, 0.5513], ["Ga", 0.499, 0.8339, 0.5514], ["Ga", 0.4994, 0.3337, 0.5503], ["Ga", 0.6665, 0.6664, 0.5501], ["Ga", 0.8329, 0.9999, 0.5499], ["Ga", 0.6656, 0.1667, 0.551], ["Ga", 0.8341, 0.4993, 0.5514], ["Ga", 0.0007, 0.8323, 0.5504], ["Ga", 0.0008, 0.3346, 0.5508], ["N", 0.0, 0.5, 0.5369], ["N", 0.1667, 0.8333, 0.5369], ["N", 0.0, 0.0, 0.5369], ["N", 0.1667, 0.3333, 0.5369], ["N", 0.3333, 0.6667, 0.5369], ["N", 0.3333, 0.1667, 0.5369], ["N", 0.5, 0.5, 0.5369], ["N", 0.6667, 0.8333, 0.5369], ["N", 0.5, 0.0, 0.5369], ["N", 0.6667, 0.3333, 0.5369], ["N", 0.8333, 0.6667, 0.5369], ["N", 0.8333, 0.1667, 0.5369], ["Ga", 0.0, 0.5, 0.4945], ["Ga", 0.1667, 0.8333, 0.4945], ["Ga", 0.0, 0.0, 0.4945], ["Ga", 0.1667, 0.3333, 0.4945], ["Ga", 0.3333, 0.6667, 0.4945], ["Ga", 0.3333, 0.1667, 0.4945], ["Ga", 0.5, 0.5, 0.4945], ["Ga", 0.6667, 0.8333, 0.4945], ["Ga", 0.5, 0.0, 0.4945], ["Ga", 0.6667, 0.3333, 0.4945], ["Ga", 0.8333, 0.6667, 0.4945], ["Ga", 0.8333, 0.1667, 0.4945], ["N", 0.1667, 0.6667, 0.4807], ["N", 0.3333, 1.0, 0.4807], ["N", 0.1667, 0.1667, 0.4807], ["N", 0.3333, 0.5, 0.4807], ["N", 0.5, 0.8333, 0.4807], ["N", 0.5, 0.3333, 0.4807], ["N", 0.6667, 0.6667, 0.4807], ["N", 0.8333, 1.0, 0.4807], ["N", 0.6667, 0.1667, 0.4807], ["N", 0.8333, 0.5, 0.4807], ["N", 0.0, 0.8333, 0.4807], ["N", 1.0, 0.3333, 0.4807], ["Ga", 0.1667, 0.6667, 0.4384], ["Ga", 0.3333, 1.0, 0.4384], ["Ga", 0.1667, 0.1667, 0.4384], ["Ga", 0.3333, 0.5, 0.4384], ["Ga", 0.5, 0.8333, 0.4384], ["Ga", 0.5, 0.3333, 0.4384], ["Ga", 0.6667, 0.6667, 0.4384], ["Ga", 0.8333, 1.0, 0.4384], ["Ga", 0.6667, 0.1667, 0.4384], ["Ga", 0.8333, 0.5, 0.4384], ["Ga", 0.0, 0.8333, 0.4384], ["Ga", 1.0, 0.3333, 0.4384], ["N", 0.0, 0.5, 0.4245], ["N", 0.1667, 0.8333, 0.4245], ["N", 0.0, 0.0, 0.4245], ["N", 0.1667, 0.3333, 0.4245], ["N", 0.3333, 0.6667, 0.4245], ["N", 0.3333, 0.1667, 0.4245], ["N", 0.5, 0.5, 0.4245], ["N", 0.6667, 0.8333, 0.4245], ["N", 0.5, 0.0, 0.4245], ["N", 0.6667, 0.3333, 0.4245], ["N", 0.8333, 0.6667, 0.4245], ["N", 0.8333, 0.1667, 0.4245], ["Ga", 0.0, 0.5, 0.3822], ["Ga", 0.1667, 0.8333, 0.3822], ["Ga", 0.0, 0.0, 0.3822], ["Ga", 0.1667, 0.3333, 0.3822], ["Ga", 0.3333, 0.6667, 0.3822], ["Ga", 0.3333, 0.1667, 0.3822], ["Ga", 0.5, 0.5, 0.3822], ["Ga", 0.6667, 0.8333, 0.3822], ["Ga", 0.5, 0.0, 0.3822], ["Ga", 0.6667, 0.3333, 0.3822], ["Ga", 0.8333, 0.6667, 0.3822], ["Ga", 0.8333, 0.1667, 0.3822], ["N", 0.1667, 0.6667, 0.3683], ["N", 0.3333, 1.0, 0.3683], ["N", 0.1667, 0.1667, 0.3683], ["N", 0.3333, 0.5, 0.3683], ["N", 0.5, 0.8333, 0.3683], ["N", 0.5, 0.3333, 0.3683], ["N", 0.6667, 0.6667, 0.3683], ["N", 0.8333, 1.0, 0.3683], ["N", 0.6667, 0.1667, 0.3683], ["N", 0.8333, 0.5, 0.3683], ["N", 0.0, 0.8333, 0.3683], ["N", 1.0, 0.3333, 0.3683], ["H", 0.3333, 1.0, 0.3463], ["H", 0.1667, 0.1667, 0.3463], ["H", 0.3333, 0.5, 0.3463], ["H", 0.5, 0.8333, 0.3463], ["H", 0.6667, 0.6667, 0.3463], ["H", 0.6667, 0.1667, 0.3463], ["H", 0.8333, 0.5, 0.3463], ["H", 0.0, 0.8333, 0.3463], ["H", 1.0, 0.3333, 0.3463], ["Ga", 0.9987, 0.5036, 0.0001], ["Ga", 0.1698, 0.8349, 0.998], ["Ga", 0.0038, 0.0001, 0.9997], ["Ga", 0.1719, 0.3349, 0.0027], ["Ga", 0.3334, 0.6646, 0.0011], ["Ga", 0.3391, 0.1683, 0.9979], ["Ga", 0.4971, 0.4972, 0.9999], ["Ga", 0.6627, 0.83, 0.9988], ["Ga", 0.4997, 0.999, 0.0017], ["Ga", 0.6721, 0.3403, 0.9977], ["Ga", 0.8347, 0.6686, 0.0004], ["Ga", 0.8329, 0.1689, 0.0073], ["N", 0.1677, 0.6679, 0.0133], ["N", 0.3332, 0.9991, 0.0138], ["N", 0.1697, 0.166, 0.0134], ["N", 0.3353, 0.5018, 0.0157], ["N", 0.5002, 0.8319, 0.0148], ["N", 0.5048, 0.3351, 0.0135], ["N", 0.6663, 0.6671, 0.0133], ["N", 0.8332, 0.9996, 0.0128], ["N", 0.6666, 0.1703, 0.014], ["N", 0.8346, 0.5029, 0.0143], ["N", 0.0033, 0.8348, 0.0141], ["N", 0.0012, 0.3351, 0.0146], ["Ga", 0.1671, 0.6678, 0.0556], ["Ga", 0.3321, 0.9996, 0.0557], ["Ga", 0.1679, 0.166, 0.0558], ["Ga", 0.3347, 0.5011, 0.0569], ["Ga", 0.5, 0.8327, 0.0564], ["Ga", 0.5006, 0.3335, 0.0554], ["Ga", 0.6663, 0.6662, 0.0556], ["Ga", 0.8332, 0.9978, 0.0564], ["Ga", 0.6647, 0.1678, 0.0567], ["Ga", 0.8329, 0.5002, 0.056], ["Ga", 0.0009, 0.833, 0.0558], ["Ga", 0.0018, 0.3355, 0.0571], ["N", 0.0, 0.5, 0.07], ["N", 0.1667, 0.8333, 0.07], ["N", 0.0, 0.0, 0.07], ["N", 0.1667, 0.3333, 0.07], ["N", 0.3333, 0.6667, 0.07], ["N", 0.3333, 0.1667, 0.07], ["N", 0.5, 0.5, 0.07], ["N", 0.6667, 0.8333, 0.07], ["N", 0.5, 0.0, 0.07], ["N", 0.6667, 0.3333, 0.07], ["N", 0.8333, 0.6667, 0.07], ["N", 0.8333, 0.1667, 0.07], ["Ga", 0.0, 0.5, 0.1124], ["Ga", 0.1667, 0.8333, 0.1124], ["Ga", 0.0, 0.0, 0.1124], ["Ga", 0.1667, 0.3333, 0.1124], ["Ga", 0.3333, 0.6667, 0.1124], ["Ga", 0.3333, 0.1667, 0.1124], ["Ga", 0.5, 0.5, 0.1124], ["Ga", 0.6667, 0.8333, 0.1124], ["Ga", 0.5, 0.0, 0.1124], ["Ga", 0.6667, 0.3333, 0.1124], ["Ga", 0.8333, 0.6667, 0.1124], ["Ga", 0.8333, 0.1667, 0.1124], ["N", 0.1667, 0.6667, 0.1262], ["N", 0.3333, 1.0, 0.1262], ["N", 0.1667, 0.1667, 0.1262], ["N", 0.3333, 0.5, 0.1262], ["N", 0.5, 0.8333, 0.1262], ["N", 0.5, 0.3333, 0.1262], ["N", 0.6667, 0.6667, 0.1262], ["N", 0.8333, 1.0, 0.1262], ["N", 0.6667, 0.1667, 0.1262], ["N", 0.8333, 0.5, 0.1262], ["N", 0.0, 0.8333, 0.1262], ["N", 1.0, 0.3333, 0.1262], ["Ga", 0.1667, 0.6667, 0.1685], ["Ga", 0.3333, 1.0, 0.1685], ["Ga", 0.1667, 0.1667, 0.1685], ["Ga", 0.3333, 0.5, 0.1685], ["Ga", 0.5, 0.8333, 0.1685], ["Ga", 0.5, 0.3333, 0.1685], ["Ga", 0.6667, 0.6667, 0.1685], ["Ga", 0.8333, 1.0, 0.1685], ["Ga", 0.6667, 0.1667, 0.1685], ["Ga", 0.8333, 0.5, 0.1685], ["Ga", 0.0, 0.8333, 0.1685], ["Ga", 1.0, 0.3333, 0.1685], ["N", 0.0, 0.5, 0.1824], ["N", 0.1667, 0.8333, 0.1824], ["N", 0.0, 0.0, 0.1824], ["N", 0.1667, 0.3333, 0.1824], ["N", 0.3333, 0.6667, 0.1824], ["N", 0.3333, 0.1667, 0.1824], ["N", 0.5, 0.5, 0.1824], ["N", 0.6667, 0.8333, 0.1824], ["N", 0.5, 0.0, 0.1824], ["N", 0.6667, 0.3333, 0.1824], ["N", 0.8333, 0.6667, 0.1824], ["N", 0.8333, 0.1667, 0.1824], ["Ga", 0.0, 0.5, 0.2247], ["Ga", 0.1667, 0.8333, 0.2247], ["Ga", 0.0, 0.0, 0.2247], ["Ga", 0.1667, 0.3333, 0.2247], ["Ga", 0.3333, 0.6667, 0.2247], ["Ga", 0.3333, 0.1667, 0.2247], ["Ga", 0.5, 0.5, 0.2247], ["Ga", 0.6667, 0.8333, 0.2247], ["Ga", 0.5, 0.0, 0.2247], ["Ga", 0.6667, 0.3333, 0.2247], ["Ga", 0.8333, 0.6667, 0.2247], ["Ga", 0.8333, 0.1667, 0.2247], ["N", 0.1667, 0.6667, 0.2386], ["N", 0.3333, 1.0, 0.2386], ["N", 0.1667, 0.1667, 0.2386], ["N", 0.3333, 0.5, 0.2386], ["N", 0.5, 0.8333, 0.2386], ["N", 0.5, 0.3333, 0.2386], ["N", 0.6667, 0.6667, 0.2386], ["N", 0.8333, 1.0, 0.2386], ["N", 0.6667, 0.1667, 0.2386], ["N", 0.8333, 0.5, 0.2386], ["N", 0.0, 0.8333, 0.2386], ["N", 1.0, 0.3333, 0.2386], ["H", 0.3333, 1.0, 0.2606], ["H", 0.1667, 0.1667, 0.2606], ["H", 0.3333, 0.5, 0.2606], ["H", 0.5, 0.8333, 0.2606], ["H", 0.6667, 0.6667, 0.2606], ["H", 0.6667, 0.1667, 0.2606], ["H", 0.8333, 0.5, 0.2606], ["H", 0.0, 0.8333, 0.2606], ["H", 1.0, 0.3333, 0.2606], ["O", 0.1599, 0.0544, 0.6948], ["O", 0.6456, 0.8325, 0.9588], ["O", 0.7799, 0.6103, 0.7411], ["O", 0.3778, 0.6724, 0.6487], ["La", 0.8717, 0.8299, 0.8656], ["O", 0.5058, 0.2748, 0.8545], ["Al", 0.7519, 0.7305, 0.7209], ["Al", 0.1411, 0.1372, 0.6624], ["O", 0.562, 0.4038, 0.7906], ["O", 0.471, 0.4925, 0.961], ["O", 0.2376, 0.2414, 0.858], ["O", 0.0007, 0.1529, 0.6887], ["O", 0.6976, 0.3585, 0.9046], ["O", 0.6823, 0.0587, 0.7938], ["Al", 0.4897, 0.8297, 0.9466], ["O", 0.3247, 0.0455, 0.8934], ["Al", 0.4698, 0.1821, 0.6597], ["Al", 0.2358, 0.5217, 0.746], ["O", 0.9417, 0.8678, 0.7383], ["O", 0.0003, 0.4609, 0.6501], ["O", 0.319, 0.4678, 0.7716], ["O", 0.2458, 0.7978, 0.7826], ["O", 0.781, 0.0715, 0.7249], ["Al", 0.3265, 0.1441, 0.8643], ["La", 0.6574, 0.5978, 0.9258], ["O", 0.2317, 0.6461, 0.8696], ["O", 0.0336, 0.3394, 0.8686], ["Al", 0.9009, 0.3308, 0.8452], ["Al", 0.9951, 0.0108, 0.7113], ["La", 0.2265, 0.6186, 0.8144], ["O", 0.8707, 0.5024, 0.7863], ["O", 0.8456, 0.8707, 0.6933], ["O", 0.8437, 0.1708, 0.6441], ["Al", 0.2166, 0.2806, 0.7561], ["O", 0.4646, 0.1778, 0.6968], ["O", 0.8452, 0.6838, 0.9609], ["Al", 0.5344, 0.682, 0.6656], ["O", 0.9918, 0.4875, 0.9609], ["O", 0.6872, 0.8314, 0.6454], ["Al", 0.9618, 0.2338, 0.7255], ["La", 0.3942, 0.3972, 0.8171], ["O", 0.9917, 0.8084, 0.9093], ["O", 0.8116, 0.6869, 0.8216], ["O", 0.1483, 0.3598, 0.7295], ["O", 0.3507, 0.6684, 0.9606], ["O", 0.721, 0.8208, 0.901], ["O", 0.2125, 0.0152, 0.8381], ["O", 0.3368, 0.2421, 0.7395], ["Al", 0.7019, 0.1001, 0.7565], ["O", 0.6187, 0.2048, 0.7565], ["O", 0.453, 0.5882, 0.9119], ["O", 0.1933, 0.2205, 0.7935], ["O", 0.6119, 0.3407, 0.6454], ["La", 0.6046, 0.2165, 0.8078], ["O", 0.3672, 0.1682, 0.96], ["Al", 0.8402, 0.4027, 0.9313], ["O", 0.9785, 0.085, 0.8355], ["La", 0.0233, 0.6997, 0.7482], ["La", 0.5052, 0.7407, 0.8745], ["O", 0.4361, 0.6237, 0.8263], ["O", 0.5277, 0.5317, 0.6456], ["La", 0.2753, 0.7732, 0.6818], ["Al", 0.201, 0.8979, 0.8081], ["O", 0.5217, 0.935, 0.748], ["O", 0.5131, 0.9858, 0.9627], ["O", 0.0116, 0.4001, 0.8152], ["Al", 0.3791, 0.9467, 0.7629], ["O", 0.3813, 0.039, 0.7955], ["La", 0.6578, 0.7202, 0.7957], ["O", 0.0401, 0.1208, 0.7446], ["O", 0.6292, 0.6213, 0.6916], ["O", 0.697, 0.8677, 0.8393], ["O", 0.6783, 0.5708, 0.8754], ["O", 0.1798, 0.366, 0.964], ["O", 0.8372, 0.952, 0.7898], ["O", 0.9834, 0.5184, 0.9058], ["O", 0.9883, 0.0702, 0.893], ["O", 0.0551, 0.6283, 0.7033], ["O", 0.1778, 0.8188, 0.6466], ["Al", 0.1199, 0.0834, 0.8177], ["O", 0.1506, 0.8319, 0.958], ["Al", 0.9559, 0.4073, 0.78], ["La", 0.8419, 0.0218, 0.9289], ["O", 0.9855, 0.9759, 0.9601], ["Al", 0.3086, 0.1028, 0.717], ["Al", 0.8465, 0.8373, 0.6571], ["O", 0.1417, 0.2913, 0.6462], ["Al", 0.8958, 0.5914, 0.8196], ["O", 0.8879, 0.2622, 0.7587], ["Al", 0.0554, 0.3865, 0.9445], ["Al", 0.9713, 0.9748, 0.7682], ["Al", 0.3377, 0.5112, 0.9421], ["Al", 0.6709, 0.5189, 0.665], ["O", 0.7636, 0.4682, 0.689], ["O", 0.9993, 0.9862, 0.6436], ["O", 0.5362, 0.8137, 0.6916], ["Al", 0.9966, 0.8301, 0.9468], ["O", 0.8157, 0.4378, 0.8453], ["O", 0.0767, 0.7227, 0.8255], ["La", 0.1994, 0.8023, 0.9053], ["O", 0.6997, 0.3494, 0.9586], ["O", 0.5004, 0.0436, 0.6482], ["La", 0.5025, 0.1483, 0.9298], ["La", 0.599, 0.3836, 0.7383], ["Al", 0.7879, 0.0321, 0.8202], ["Al", 0.9951, 0.2913, 0.664], ["O", 0.109, 0.5393, 0.7649], ["O", 0.8195, 0.6717, 0.6458], ["Al", 0.1122, 0.4964, 0.8888], ["O", 0.1866, 0.4604, 0.918], ["O", 0.7726, 0.1612, 0.8426], ["Al", 0.0626, 0.194, 0.8667], ["O", 0.884, 0.2569, 0.9342], ["O", 0.0799, 0.9433, 0.7913], ["O", 0.3096, 0.1666, 0.6456], ["O", 0.4521, 0.8648, 0.9117], ["O", 0.2774, 0.9448, 0.7329], ["Al", 0.9259, 0.4826, 0.6846], ["La", 0.6915, 0.0457, 0.6802], ["Al", 0.6736, 0.4127, 0.8702], ["O", 0.6338, 0.751, 0.744], ["O", 0.9223, 0.3259, 0.6964], ["O", 0.3356, 0.6721, 0.7274], ["Al", 0.5132, 0.7908, 0.7296]]}, "definitions": "The barrier for holes is the channel's valence edge less the insulator's, and that for electrons is the insulator's conduction edge less the channel's. By our own rule, the glass's valence edge passes over one filled level for every 20 anions, which in oxides usually puts it 0.2 to 0.7 eV under the highest, and with nitrogen can put it further. Its conduction edge passes over up to as many empty levels that are spread over fewer than ten atoms.", "run_times": ["r²SCAN and HSE06 on the channel's crystal (4 atoms): 11 s on 16 vCPUs (Intel Xeon).", "melt, quench and vibrations of the glass with PET-MAD, 6 runs (110 atoms): 1,191 to 2,491 s each on 4 vCPUs (AMD EPYC, Intel Xeon).", "r²SCAN relaxation of the glass in the DFT code, 6 runs (110 atoms): 117 to 290 s each on 16 vCPUs (AMD EPYC).", "levels of the glass in the DFT code, once with HSE06 and twice with dielectric-dependent PBE0, 6 runs (110 atoms): 220 to 383 s each on 16 vCPUs (AMD EPYC, Intel Xeon).", "melt and quench of the insulator on the channel with PET-MAD, 10 runs (292 atoms): 901 to 1,461 s each on 16 vCPUs (AMD EPYC, Intel Xeon).", "r²SCAN relaxation of the stack in the DFT code, 10 runs (382 atoms): 425 to 1,135 s each on 16 vCPUs (AMD EPYC, Intel Xeon)."]}